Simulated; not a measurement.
{"formula": "SrCI", "space_group": "C2/m", "property": "one free layer's structure and bands, and the energy to peel it off the crystal", "method": {"name": "r²SCAN+rVV10, with HSE06 for the gap that is marked so", "program": "dft", "known_error": "In our tests its exfoliation energies lay within the wide scatter of measurements for three crystals and 35% under the one measurement for a fourth, the gaps of 11 monolayers were on average a fifth narrower than tunnelling spectra give on a substrate (which itself narrows them), and the ionisation energies of three dichalcogenides were within 0.15 eV of the usual values on a substrate, so that with the narrow gaps their affinities came out 0.4 to 0.6 eV too large, while wide-gap BN's ionisation energy was 1.5 eV too small. Those tests were all without HSE06."}, "notes": ["Here k is in the reciprocal vectors of the layer's cell.", "The layer's other figures leave out spin–orbit coupling.", "The shortest contact between the crystal's layers is I–I.", "The layer was relaxed with about 14 Å of vacuum between its images, keeping its symmetry, and wasn't tested for distortions or unstable vibrations. Its cell is converged to about 0.3% by its stress, with any steps made between relaxations in fixed cells.", "The space group and the ground state are the bulk crystal's, as are the sizes of the errors in the later notes, though their warnings about the method hold for the layer too.", "The remaining notes are on the crystal's structure and ground state.", "The gap in r²SCAN+rVV10 is typically 20 to 30% too narrow, by our tests.", "With spin–orbit coupling a gap in r²SCAN+rVV10 is usually too narrow, so it needn't be nearer the real one than the gap without."], "caution": "Some of these results are doubtful; see the notes after them.", "values": {"exfoliation_energy_meV_per_Å2": 10.6, "exfoliation_energy_meV_per_atom": 33, "layer_band_gap_eV": 3.18, "layer_gap_is_direct": false, "layer_least_direct_gap_eV": 3.29, "layer_valence_top_at": "Γ", "layer_conduction_bottom_at": "k = (0.5, 0)", "layer_band_gap_hse06_eV": 3.84, "layer_band_gap_with_spin_orbit_eV": 3.01, "layer_ionisation_energy_eV": 7.1, "layer_electron_affinity_eV": 3.92, "layer_magnetic_order": "none", "layer_thickness_between_outermost_nuclei_Å": 6.91, "layer_strain_when_freed_percent": {"least": -0.4, "greatest": 0.2}, "layer_spacing_in_the_crystal_Å": 10.23, "shortest_contact_between_layers_Å": 4.25}, "structure": {"free_layer": {"layer_group_in_its_standard_setting": "c2/m11", "cell": {"a": 4.457, "b": 4.457, "gamma": 111.69}, "columns": ["element", "x", "y", "height_Å"], "atoms": [["Sr", 0.1762, 0.8238, -1.607], ["Sr", 0.8238, 0.1762, 1.607], ["C", 0.3749, 0.3749, 0.0], ["C", 0.6251, 0.6251, 0.0], ["I", 0.8137, 0.1863, -3.454], ["I", 0.1863, 0.8137, 3.454]], "relaxed_in": "r²SCAN+rVV10"}, "bulk_crystal": {"cell": {"a": 7.36, "b": 5.025, "c": 10.23, "beta": 89.02}, "sites": [["Sr", "4i", 0.1725, 0, 0.1568], ["C", "4g", 0, 0.3754, 0], ["I", "4i", 0.1957, 0, 0.6636]], "relaxed_in": "r²SCAN+rVV10", "starting_structure": "a calculated one from the Alexandria database"}}, "ground_state": {"method": "r²SCAN+rVV10", "program": "dft", "energy_above_hull_meV_per_atom": 59, "magnetic_order": "none"}, "notes_on_the_results": {"notes": ["Where the edges lie is less sure than the gap, since other valleys may come close.", "In HSE06, by the DFT code, at the same positions and without spin–orbit coupling, the layer's gap is 3.84 eV, indirect by 0.17 eV. The crystal's gap in HSE06 is 3.72 eV.", "In the DFT code's r²SCAN+rVV10, the layer's gap is 3.01 eV with spin–orbit coupling and 3.18 eV without."]}, "run_times": {"this_property": ["r²SCAN+rVV10 single point, 8 runs (6 atoms): from 7 s (21 k-points, cell with vacuum) to 16 s (75 k-points) on 4 vCPUs (Intel Xeon), summing to 93 s.", "r²SCAN+rVV10 relaxation in a fixed cell, 4 runs (6 atoms, 25 k-points, cell with vacuum): from 19 s (6 steps) to 25 s (8 steps) on 4 vCPUs (Intel Xeon), summing to 86 s.", "r²SCAN+rVV10 single point with band energies, 4 runs (6 atoms, 25 k-points, cell with vacuum): from 14 s (bands at 24 k-points) to 34 s (bands at 58 k-points) on 4 vCPUs (Intel Xeon), summing to 89 s.", "HSE06 single point with band energies, 2 runs (6 atoms, bands at 3 k-points): 8 s (30 k-points) and 11 s (21 k-points, cell with vacuum) on 16 vCPUs (Intel Xeon).", "r²SCAN+rVV10+SOC single point with band energies, 2 runs (6 atoms, 21 k-points, cell with vacuum): 10 s (bands at 10 k-points) and 14 s (with a search for the band edges over many further k-points) on 16 vCPUs (Intel Xeon).", "Together these used 29 vCPU-minutes."]}}